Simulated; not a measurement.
{"formula": "MgMnFeO4", "space_group": "P4_122", "property": "band gap", "method": {"name": "HSE06, without phonons or spin–orbit coupling", "program": "dft", "known_error": "In our tests on 44 magnetic insulators of 3d metals, HSE06 missed the measured gap, mostly an edge of absorption, by 0.7 eV on average, and was usually too wide."}, "notes": ["The least direct gap is taken within one spin.", "HSE06's band edges were sought on its k-mesh, at points where the ground state's bands lie at or near their edges, and where its own levels pointed to a narrower gap. So a place that symmetry doesn't fix is usually taken from those bands, and is only rough.", "Coordinates of k are in the reciprocal axes of the conventional cell.", "The remaining notes are on the crystal's structure and ground state.", "r²SCAN+U can choose the wrong magnetic order, or give one to a crystal that really has none."], "structure": {"cell": {"a": 5.807, "c": 8.731}, "sites": [["Mg", "4a", 0, 0.2469, 0], ["Mn", "4b", 0.5, 0.2445, 0], ["Fe", "4c", 0.256, 0.256, 0.375], ["O", "8d", 0.013, 0.2607, 0.7546], ["O", "8d", 0.2614, 0.4807, 0.9971]], "relaxed_in": "r²SCAN+U (U = 1.7 eV on Mn and 2.5 eV on Fe)", "starting_structure": "a calculated one from the Open Quantum Materials Database"}, "values": {"band_gap_eV": 2.17, "gap_type": "indirect, but nearly direct", "valence_top_at": "near k = (0.5, 0.5, 0.27)", "conduction_bottom_at": "M", "least_direct_gap_eV": 2.18, "least_direct_gap_at": "near k = (0.5, 0.5, 0.21)", "sizes_of_the_largest_moments_within_atomic_spheres_μB": {"Fe": 3.83, "Mn": 3.29, "O": 0.13}}, "ground_state": {"method": "r²SCAN+U", "program": "dft", "energy_above_hull_meV_per_atom": 6, "band_gap_eV": 0.92, "magnetic_order": "ferrimagnetic"}, "notes_on_the_results": {"notes": ["At their nearest, the two edges' k-points lie 0.19 Å⁻¹ apart.", "Both edges belong to the minority spin."]}, "run_times": {"this_property": ["HSE06 single point with band energies (28 atoms, 32 k-points, bands at 3 k-points, spin-polarised): 69 s on 16 vCPUs (AMD EPYC)."]}}